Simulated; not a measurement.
{"fragment": "Ti(N(CH3)2)2(C2H5)Cl", "formula": "TiC6H17N2Cl", "face": "γ-TiAl(110)", "about": "Part of a network of reactions for the thermal atomic layer deposition of TiAl on itself. The slab was cut from the crystal at rev-vdW-DF2's lattice (a = 2.808, c = 4.064 Å), and is 8.4 Å thick, with its lowest 57% of atoms held and Al outermost. Its indices are those of the usual four-atom cell, whose a is √2 times that one. In rev-vdW-DF2 it had the lowest surface energy, by only 1 to 3%, of 8 endings of 5 low-index faces that aren't polar, each in its smallest cell, at chemical potentials midway between those of the film's equilibria with its two neighbouring solids. In rev-vdW-DF2's tests of this slab with Cl, CO and an adatom, a finer k-mesh than the energies' moved an energy of adsorption by up to 0.02 eV (1.3%), a wider cell (where the site was the same) by 0.02 eV (1.4%), and more held layers by 0.09 eV (6.0%), where the percentages are of those energies' mean size. The film is taken to be this form of the crystal, though it may grow in another, or be amorphous. The clean slab has no moment in rev-vdW-DF2, but r²SCAN+rVV10 has a magnetic state that is 5 meV an atom lower, which isn't used.", "method": "Plane-wave PAW DFT. rev-vdW-DF2 made the structures and vibrations, from starts that learned potentials proposed, and r²SCAN+rVV10, optB88-vdW and RPBE are single points on those structures. optB88-vdW is close kin to rev-vdW-DF2, so their agreement shows little, and RPBE has no dispersion, so it binds large fragments too weakly. A star marks what is adsorbed. Each fragment is alone in its cell on a clean face, where a film that grows is crowded and rough. Energies are electronic, with no zero-point energy unless they say so. The slab is Al64Ti48, with its lowest 64 atoms held, in a cell of 1.83 nm² by 25 Å, with a dipole correction. Its k-mesh is 2×2 shifted for structures and 2×2 shifted for energies, which are extrapolated from a Gaussian smearing of 0.2 eV. Each energy had a search for lower electronic states. rev-vdW-DF2's also tested for a magnet, and the other methods have spin only where it found one. Free molecules and solids were relaxed in rev-vdW-DF2 too, in cells and meshes of their own, and each method has one cutoff for them and the slab. Atoms count as bonded within 1.22 times the sum of their covalent radii plus 0.1 Å, and hollows of different stacking aren't told apart. Wavenumbers are with the slab held still, so by the reduced mass the stretch of a bond to one of its atoms is too low, by up to about half where that atom is much the lighter.", "search": "The learned potential PET-MAD relaxed 112 starts, which were made by docking it at random sites. It then tried 96 changes to the lowest. Another learned potential relaxed 144 more starts. DFT relaxed 3 of the proposed structures.", "known_errors": ["Against 9 binding energies of H, O and small molecules on Ru, Rh and Ir, derived from measurements, the mean absolute error was 0.33 eV (29% of the mean size) in rev-vdW-DF2, 0.49 (43%) in r²SCAN+rVV10, 0.33 (29%) in optB88-vdW and 0.29 (25%) in RPBE. In rev-vdW-DF2, all of them were too strong. RPBE's error is mostly that of NH₃ and two alkanes, which it binds too weakly or not at all. In rev-vdW-DF2, 7 differences between them of over 0.2 eV (0.61 on average) were 25% off, and 100% had the right sign. So rev-vdW-DF2 missed our pass mark (0.2 eV and 25%, with differences under 50% off and 85% right in sign). Trends between faces are barely tested. No measured case had a halogen, a precursor or a large ligand, or was on Mo or a compound.", "In all 26 whole reactions that were checked against tabulated enthalpies (of metal halides, carbonyls and RuO₄), all four methods put the way from the gaseous precursor to the film too far uphill, by a mean 1.6 to 1.9 eV a molecule (47% to 57% of the mean size). Their spread doesn't show this error, and how it's shared among the steps is unknown.", "A random 75 early fragments were searched again, about three times as hard and from another seed. In rev-vdW-DF2 that found a state over 0.1 eV lower (3% of a mean formation energy) in 6 of them, by at most 0.8 eV. The larger ones among them had had about 50 to 65 starts on PET-MAD, where later ones have 112."], "first_starts_that_became_something_else_on_PET-MAD": {"Ti(N(CH3)2)2Cl* + C2H5*": 16, "Ti(N(CH3)2)2(C2H5)* + Cl*": 4}, "formation_energy_eV": {"reaction": "Ti(solid) + 6 CH4(g) + 2 NH3(g) + HCl(g) → Ti(N(CH3)2)2(C2H5)Cl* + 7 H2(g)", "rev-vdW-DF2": 0.61, "r²SCAN+rVV10": 0.84, "optB88-vdW": 0.27, "RPBE": 3.93, "range": "3.66 eV, 259% of their mean size (0.57 eV without RPBE)", "signs": "agree"}, "in_rev-vdW-DF2": {"bonded": "Ti to 4 Al and 1 Ti; C to 1 Al; N to 1 Al (×2); Cl to 1 Al", "bonds_to_the_slab_Å": {"Ti1–Al(s)": [2.77, 2.87, 2.9, 2.99], "Ti1–Ti(s)": [2.85], "C2–Al(s)": [2.4], "N13–Al(s)": [1.95], "N22–Al(s)": [1.96], "Cl27–Al(s)": [2.42]}, "own_bonds_Å": {"Ti1–C2": 2.24, "Ti1–C5": 2.51, "C2–C5": 1.54, "Ti1–H7": 2.08, "Ti1–N13": 2.32, "C9–N13": 1.48, "N13–C14": 1.48, "Ti1–N22": 2.33, "C18–N22": 1.48, "N22–C23": 1.47, "Ti1–Cl27": 2.46}, "bader_charge_e": -1.55, "bader_charges_e": {"Ti1": 1.34, "C2": -0.54, "C5": -0.01, "C9": 0.3, "N13": -1.34, "C14": 0.29, "C18": 0.3, "N22": -1.34, "C23": 0.29, "Cl27": -0.77}, "work_function_eV": {"clean": 4.27, "with_it": 3.8}, "d_band_centre_of_the_bonded_atoms_when_clean_eV": 1.13, "largest_move_of_a_slab_atom_Å": 0.19, "poses_and_their_eV_above_it_on_the_structures_mesh": [["Ti to 4 Al and 1 Ti; C to 1 Al; N to 1 Al (×2); Cl to 1 Al", 0.0], ["Ti to 4 Al and 1 Ti; C to 1 Al; N to 1 Al (×2); Cl to 1 Al", 0.14], ["Ti to 4 Al and 1 Ti; C to 1 Al; N to 1 Al (×2); Cl to 1 Al", 0.19]], "structure_Å": "Ti1 0.00 0.00 1.64; C2 0.43 -2.03 2.49; H3 -0.20 -2.93 2.51; H4 1.46 -2.37 2.38; C5 0.26 -1.25 3.80; H6 -0.63 -1.57 4.36; H7 0.14 -0.14 3.71; H8 1.14 -1.36 4.45; C9 -2.63 -1.87 2.68; H10 -2.16 -2.72 2.18; H11 -3.73 -1.99 2.55; H12 -2.44 -1.92 3.77; N13 -2.20 -0.58 2.11; C14 -3.01 0.46 2.79; H15 -2.69 0.57 3.84; H16 -2.91 1.43 2.30; H17 -4.08 0.17 2.79; C18 2.49 1.82 2.91; H19 3.58 1.98 2.95; H20 2.04 2.71 2.46; H21 2.11 1.72 3.94; N22 2.20 0.60 2.11; C23 3.11 -0.43 2.63; H24 3.03 -1.36 2.06; H25 2.93 -0.64 3.70; H26 4.17 -0.08 2.56; Cl27 -0.49 2.26 2.47; Ti(s) -0.01 0.11 -1.21; Al(s) 0.01 2.58 0.13; Al(s) 2.34 0.92 0.19; Al(s) -2.36 -0.67 0.16; Al(s) -0.01 -2.33 0.15"}, "run_times": ["a search for a fragment's poses with the learned potential PET-MAD (139 atoms): 2,155 s on 16 vCPUs (Intel Xeon).", "relaxations with a learned potential, and not DFT (139 atoms): 38 s on one shared H100.", "rev-vdW-DF2 relaxation of a slab, 4 runs (112 to 139 atoms): 58 to 374 s each on 16 vCPUs (AMD EPYC, Intel Xeon).", "rev-vdW-DF2 single point on a slab, with a search for lower electronic states, 3 runs (112 to 139 atoms): 33 to 1,247 s each on 16 vCPUs (AMD EPYC, Intel Xeon).", "r²SCAN+rVV10 single point on a slab, with a search for lower electronic states, 2 runs (112 to 139 atoms): 116 to 179 s each on 16 vCPUs (AMD EPYC).", "optB88-vdW single point on a slab, with a search for lower electronic states, 2 runs (112 to 139 atoms): 45 to 92 s each on 16 vCPUs (AMD EPYC, Intel Xeon).", "RPBE single point on a slab, with a search for lower electronic states, 2 runs (112 to 139 atoms): 26 to 43 s each on 16 vCPUs (AMD EPYC).", "rev-vdW-DF2 force constants of an adsorbate by finite differences in the DFT code, 5 runs (139 atoms): 898 to 3,913 s each on 16 vCPUs (AMD EPYC, Intel Xeon)."]}